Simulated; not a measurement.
{"material": "ZrGa on GaSb(001)", "family": "metallic compounds on III–V and II–VI semiconductors", "design": {"semiconductor": "GaSb", "face": "(001)", "contact": "ZrGa"}, "name": "ZrGa on GaSb(001)", "semiconductor": "GaSb", "semiconductor_face": "(001)", "contact": "ZrGa", "contact_structure": "relaxed from COD 1522708", "contact_space_group": "I4_1/amd", "spin": "none, so any magnetic order is left out", "terminating_element": null, "segregated_element": null, "method": "Periodic cells of alternating semiconductor and contact, each with two interfaces and its own orientation of the contact, which takes the strain. The learned potential PET-MAD chose each cell's endings and arrangement. Our DFT code then relaxed all but the semiconductor's middle in r²SCAN (PAW, 480 eV). A barrier joins r²SCAN's Fermi level to the bulk's HSE06 band edges through the electrostatic potential in that middle, with spin–orbit coupling in the valence edge. It and the interface energy are means of the cell's two interfaces. The interface energy is against the bulk semiconductor and the strained contact, whose strain energy is the learned potential's, at the chemical potentials given, which are in the middle of any range that is left free, and against the pure element for any added atoms. That with no reservoir has each cell at the potentials that favour it least, of those that the two crystals allow. A relaxation has settled once its forces are under 0.12 eV/Å and the next step promises under 0.03 eV, or once they are under 0.35 eV/Å and two steps have gained under 0.03 eV.", "check_against_measurements": {"summary": "This method failed its comparison with measurements on such contacts. Against 47 published barriers of cleanly laid contacts on III–V crystals, nearly all pure metals and two on an antimony-covered face, it was 0.30 eV off (root mean square), and 0.19 eV too low on average. The difference between two contacts on one crystal was 0.22 eV off, which is worse than the 0.17 eV of predicting none, though the difference between two semiconductors under one metal did beat that. These compounds, the ordered alloys and interface energies are unchecked. So these values are this method's, and aren't known to be a real contact's.", "properties": {}}, "notes": ["with one cell, the barrier is that of the arrangement found, and another search could give a different one", "every interface is clean and at 0 K; the search lets the outer 3 to 4 Å of each crystal mix, which for a reactive metal can take up most or all of the contact, as that may be only 11 Å thick", "the search is short and can miss the lowest arrangement, and the barriers have no image lowering or band bending", "the k-mesh is shifted to leave out the zone's centre, so states at a band's very edge aren't sampled; a negative barrier means that the Fermi level lies in the band, and its size is rough", "VASP supplied the band edges' small steps from the k-mesh to the true extrema, and the spin–orbit shift"], "caution": "Some of these results are doubtful; see the notes after them.", "electron_barrier_eV": 0.36, "hole_barrier_eV": 0.17, "hse06_band_gap_eV": 0.54, "interface_energy_J_per_m2": 0.71, "interface_energy_with_no_reservoir_J_per_m2": 0.81, "values_are": "means over the cells", "cells_without_a_result": 0, "barrier_standard_error_eV": 0.2, "barrier_standard_error_is": "from the difference between a cell's two interfaces", "chemical_potentials_against_the_elements_eV": {"Ga": -0.23, "Sb": -0.23, "Zr": -1.23}, "cells": [{"contact_face": "(001)", "contact_strains_percent": [0.1, 0.1], "area_angstrom2": 75.2, "formula": "Ga60Sb33Zr31", "electron_barrier_eV": 0.36, "hole_barrier_eV": 0.17, "interface_energy_J_per_m2": 0.71, "rough_electron_barriers_at_the_semiconductors_upper_and_lower_faces_from_the_field_in_its_middle_eV": [0.57, 0.16], "k_mesh": [4, 4, 1], "largest_force_eV_per_angstrom": 0.081, "relaxation_settled": true, "thickest_mixed_layer_angstrom": 0.8, "contact_atoms": 61, "contact_atoms_over_3.6_angstrom_from_the_semiconductors": 41, "structure_from_the_learned_potential": {"lattice_angstrom": [[8.672, 0.0, 0.0], [0.0, 8.672, 0.0], [1.187, -0.795, 39.424]], "species": ["Zr", "Zr", "Zr", "Zr", "Zr", "Ga", "Ga", "Ga", "Ga", "Ga", "Ga", "Ga", "Ga", "Ga", "Ga", "Zr", "Zr", "Zr", "Zr", "Zr", "Ga", "Ga", "Sb", "Zr", "Sb", "Sb", "Sb", "Ga", "Ga", "Ga", "Ga", "Sb", "Sb", "Sb", "Sb", "Ga", "Ga", "Ga", "Ga", "Sb", "Sb", "Sb", "Sb", "Ga", "Ga", "Ga", "Ga", "Sb", "Sb", "Sb", "Sb", "Ga", "Ga", "Ga", "Ga", "Sb", "Sb", "Sb", "Sb", "Ga", "Ga", "Ga", "Ga", "Sb", "Sb", "Sb", "Sb", "Ga", "Ga", "Ga", "Ga", "Sb", "Sb", "Sb", "Sb", "Ga", "Ga", "Ga", "Ga", "Sb", "Sb", "Sb", "Sb", "Sb", "Zr", "Zr", "Zr", "Zr", "Zr", "Ga", "Ga", "Ga", "Ga", "Ga", "Ga", "Ga", "Ga", "Ga", "Ga", "Zr", "Zr", "Zr", "Zr", "Zr", "Zr", "Zr", "Zr", "Zr", "Zr", "Ga", "Ga", "Ga", "Ga", "Ga", "Ga", "Ga", "Ga", "Ga", "Ga", "Zr", "Zr", "Zr", "Zr", "Zr"], "cartesian_positions_angstrom": [[8.36, 1.189, -15.574], [4.845, 8.166, -15.56], [6.608, 4.675, -15.563], [3.152, 2.906, -15.555], [1.389, 6.431, -15.54], [0.54, 3.795, -14.971], [4.0, 5.56, -14.962], [7.5, 7.301, -14.949], [5.72, 2.059, -14.916], [2.257, 0.343, -14.77], [5.759, 6.453, -13.436], [2.272, 4.65, -13.447], [7.502, 2.927, -13.415], [0.478, 8.113, -13.139], [4.029, 1.249, -13.112], [6.569, 0.327, -12.664], [4.956, 3.886, -12.646], [8.308, 5.462, -12.597], [3.064, 7.2, -12.484], [1.436, 2.094, -12.441], [5.321, 6.632, -10.998], [7.747, 2.355, -10.964], [2.217, 4.517, -10.702], [4.319, 2.091, -10.266], [2.069, 0.076, -10.146], [6.469, 4.449, -9.928], [6.539, 8.679, -9.756], [0.26, 4.372, -8.622], [4.088, 4.327, -8.512], [4.157, 8.643, -8.409], [0.128, 8.667, -8.312], [4.29, 6.462, -6.932], [4.328, 2.159, -6.874], [0.026, 6.461, -6.893], [0.026, 2.241, -6.934], [6.504, 2.168, -5.366], [6.504, 6.504, -5.366], [2.168, 2.168, -5.366], [2.168, 6.504, -5.366], [6.504, 4.336, -3.833], [6.504, 8.672, -3.833], [2.168, 4.336, -3.833], [2.168, 8.672, -3.833], [0.0, 0.0, -2.3], [0.0, 4.336, -2.3], [4.336, 0.0, -2.3], [4.336, 4.336, -2.3], [0.0, 2.168, -0.766], [0.0, 6.504, -0.766], [4.336, 2.168, -0.766], [4.336, 6.504, -0.766], [2.168, 6.504, 0.766], [2.168, 2.168, 0.766], [6.504, 6.504, 0.766], [6.504, 2.168, 0.766], [2.168, 8.672, 2.3], [2.168, 4.336, 2.3], [6.504, 8.672, 2.3], [6.504, 4.336, 2.3], [4.336, 4.336, 3.833], [4.336, 0.0, 3.833], [0.0, 4.336, 3.833], [0.0, 0.0, 3.833], [4.336, 6.504, 5.366], [4.336, 2.168, 5.366], [0.0, 6.504, 5.366], [0.0, 2.168, 5.366], [6.508, 2.14, 6.931], [6.458, 6.587, 6.893], [2.162, 2.193, 6.933], [2.213, 6.417, 6.896], [6.512, 4.397, 8.367], [2.156, 8.607, 8.373], [6.348, 8.679, 8.557], [2.327, 4.325, 8.559], [8.633, 7.765, 9.628], [0.035, 5.226, 9.629], [4.076, 8.472, 10.281], [4.608, 4.514, 10.294], [4.307, 2.147, 11.766], [7.812, 3.811, 11.866], [6.119, 7.282, 11.882], [0.834, 0.475, 11.872], [2.518, 5.664, 11.89], [5.199, 4.751, 13.298], [3.445, 8.194, 13.304], [1.736, 2.997, 13.428], [6.908, 1.279, 13.434], [8.658, 6.472, 13.459], [4.326, 2.135, 14.386], [6.039, 7.34, 14.444], [7.807, 3.891, 14.438], [2.614, 5.607, 14.448], [0.847, 0.38, 14.443], [6.055, 3.008, 15.897], [2.593, 1.274, 15.9], [0.861, 4.748, 15.933], [7.786, 8.206, 15.934], [4.325, 6.478, 15.947], [5.191, 0.412, 16.552], [3.458, 3.866, 16.551], [8.66, 2.139, 16.548], [6.928, 5.606, 16.56], [1.722, 7.345, 16.564], [2.589, 1.277, 18.694], [7.789, 8.214, 18.708], [4.321, 6.48, 18.718], [0.855, 4.747, 18.708], [6.054, 3.007, 18.691], [8.658, 2.144, 19.371], [5.186, 0.409, 19.382], [1.725, 7.351, 19.386], [6.923, 5.612, 19.377], [3.455, 3.879, 19.376], [0.856, 0.411, 21.023], [6.053, 7.346, 21.03], [2.588, 5.616, 21.037], [7.789, 3.875, 21.023], [4.324, 2.142, 21.028], [1.725, 3.008, 21.682], [6.924, 1.273, 21.698], [3.457, 8.218, 21.75], [8.657, 6.479, 21.688], [5.184, 4.745, 21.688]]}, "structure_relaxed_in_r2scan": {"lattice_angstrom": [[8.672, 0.0, 0.0], [0.0, 8.672, 0.0], [1.188, -0.776, 39.397]], "species": ["Zr", "Zr", "Zr", "Zr", "Zr", "Ga", "Ga", "Ga", "Ga", "Ga", "Ga", "Ga", "Ga", "Ga", "Ga", "Zr", "Zr", "Zr", "Zr", "Zr", "Ga", "Ga", "Sb", "Zr", "Sb", "Sb", "Sb", "Ga", "Ga", "Ga", "Ga", "Sb", "Sb", "Sb", "Sb", "Ga", "Ga", "Ga", "Ga", "Sb", "Sb", "Sb", "Sb", "Ga", "Ga", "Ga", "Ga", "Sb", "Sb", "Sb", "Sb", "Ga", "Ga", "Ga", "Ga", "Sb", "Sb", "Sb", "Sb", "Ga", "Ga", "Ga", "Ga", "Sb", "Sb", "Sb", "Sb", "Ga", "Ga", "Ga", "Ga", "Sb", "Sb", "Sb", "Sb", "Ga", "Ga", "Ga", "Ga", "Sb", "Sb", "Sb", "Sb", "Sb", "Zr", "Zr", "Zr", "Zr", "Zr", "Ga", "Ga", "Ga", "Ga", "Ga", "Ga", "Ga", "Ga", "Ga", "Ga", "Zr", "Zr", "Zr", "Zr", "Zr", "Zr", "Zr", "Zr", "Zr", "Zr", "Ga", "Ga", "Ga", "Ga", "Ga", "Ga", "Ga", "Ga", "Ga", "Ga", "Zr", "Zr", "Zr", "Zr", "Zr"], "cartesian_positions_angstrom": [[8.344, 1.165, -15.56], [4.835, 8.159, -15.546], [6.604, 4.657, -15.58], [3.147, 2.89, -15.574], [1.386, 6.412, -15.54], [0.527, 3.77, -14.986], [4.008, 5.551, -14.966], [7.49, 7.27, -14.976], [5.707, 2.046, -14.928], [2.255, 0.33, -14.794], [5.773, 6.432, -13.448], [2.274, 4.611, -13.499], [7.487, 2.92, -13.442], [0.461, 8.1, -13.205], [4.018, 1.224, -13.143], [6.562, 0.309, -12.693], [4.945, 3.863, -12.652], [8.337, 5.458, -12.631], [3.048, 7.16, -12.526], [1.423, 2.088, -12.485], [5.323, 6.625, -11.024], [7.689, 2.348, -11.028], [2.216, 4.5, -10.786], [4.328, 2.129, -10.217], [2.067, 0.103, -10.213], [6.483, 4.445, -9.927], [6.514, 8.685, -9.756], [0.285, 4.425, -8.61], [4.095, 4.317, -8.48], [4.126, 8.646, -8.388], [0.144, 8.685, -8.35], [4.29, 6.46, -6.933], [4.331, 2.149, -6.855], [0.025, 6.492, -6.889], [0.033, 2.253, -6.949], [6.504, 2.168, -5.366], [6.504, 6.504, -5.366], [2.168, 2.168, -5.366], [2.168, 6.504, -5.366], [6.504, 4.336, -3.833], [6.504, 8.672, -3.833], [2.168, 4.336, -3.833], [2.168, 8.672, -3.833], [0.0, 0.0, -2.3], [0.0, 4.336, -2.3], [4.336, 0.0, -2.3], [4.336, 4.336, -2.3], [0.0, 2.168, -0.766], [0.0, 6.504, -0.766], [4.336, 2.168, -0.766], [4.336, 6.504, -0.766], [2.168, 6.504, 0.766], [2.168, 2.168, 0.766], [6.504, 6.504, 0.766], [6.504, 2.168, 0.766], [2.168, 8.672, 2.3], [2.168, 4.336, 2.3], [6.504, 8.672, 2.3], [6.504, 4.336, 2.3], [4.336, 4.336, 3.833], [4.336, 0.0, 3.833], [0.0, 4.336, 3.833], [0.0, 0.0, 3.833], [4.336, 6.504, 5.366], [4.336, 2.168, 5.366], [0.0, 6.504, 5.366], [0.0, 2.168, 5.366], [6.507, 2.093, 6.935], [6.457, 6.608, 6.899], [2.164, 2.237, 6.933], [2.214, 6.396, 6.9], [6.54, 4.379, 8.321], [2.12, 8.623, 8.321], [6.291, 8.665, 8.611], [2.373, 4.333, 8.608], [8.621, 7.768, 9.626], [0.041, 5.22, 9.627], [3.897, 8.42, 10.347], [4.768, 4.556, 10.353], [4.317, 2.148, 11.786], [7.783, 3.806, 11.863], [6.151, 7.309, 11.91], [0.862, 0.485, 11.868], [2.496, 5.649, 11.914], [5.185, 4.772, 13.3], [3.458, 8.189, 13.303], [1.734, 3.006, 13.435], [6.907, 1.277, 13.437], [8.658, 6.479, 13.474], [4.32, 2.142, 14.395], [6.043, 7.334, 14.463], [7.78, 3.91, 14.44], [2.597, 5.624, 14.465], [0.861, 0.373, 14.444], [6.054, 3.006, 15.897], [2.587, 1.276, 15.897], [0.857, 4.742, 15.922], [7.782, 8.215, 15.923], [4.32, 6.478, 15.94], [5.185, 0.418, 16.553], [3.453, 3.867, 16.552], [8.657, 2.142, 16.536], [6.926, 5.611, 16.573], [1.713, 7.345, 16.578], [2.582, 1.274, 18.71], [7.786, 8.213, 18.728], [4.319, 6.477, 18.722], [0.854, 4.746, 18.726], [6.054, 3.011, 18.711], [8.654, 2.142, 19.362], [5.182, 0.406, 19.372], [1.724, 7.348, 19.382], [6.919, 5.611, 19.374], [3.452, 3.878, 19.366], [0.852, 0.409, 21.011], [6.048, 7.346, 21.015], [2.588, 5.616, 21.023], [7.785, 3.872, 21.002], [4.32, 2.142, 21.008], [1.722, 3.002, 21.627], [6.913, 1.268, 21.648], [3.452, 8.217, 21.698], [8.653, 6.478, 21.635], [5.19, 4.75, 21.638]]}}], "notes_on_the_results": {"notes": ["at electron barriers under 0.20 eV the Fermi level is inside r²SCAN's own conduction band, whose electrons may hold the barrier up", "the search could add or remove atoms at the chemical potentials given, as if from a reservoir, and the interface energy includes what that gained; had the two crystals been their only source, with pure elements left over, the same cells would give 0.81 J/m², or less if those elements reacted in turn", "the calculated gap is 0.2 to 0.4 eV narrower than the measured one"]}, "run_times": ["structure search with the learned potential PET-MAD (124 atoms): 948 s on 16 vCPUs (AMD EPYC).", "r²SCAN relaxation in our DFT code (124 atoms): 329 s on 16 vCPUs (Intel Xeon).", "r²SCAN single point in our DFT code (124 atoms): 381 s on 60 vCPUs (Intel Xeon)."]}